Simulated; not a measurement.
{"formula": "PdCd2In", "space_group": "P6_3/mmc", "property": "optical response and colour of a metal", "method": {"name": "r²SCAN", "program": "dft", "known_error": "In our tests on 21 metals, its reflectance near 633 nm missed the measured one by 4 percentage points in the median, but by 19 to 28 in copper, TiN and AuAl₂, and in an earlier test by 38 in VN."}, "notes": ["The spectrum is that of independent particles, without local fields or spin–orbit coupling. The free electrons' damping isn't calculated, but taken as 0.1 eV. The transitions between bands are smeared by 0.1 eV, and their lifetimes, which would smooth peaks and dips, are left out.", "A reflectance is a flat surface's at normal incidence, and the colour is that of its mirror reflection in daylight. They and ε are means over polarisations. The film is free-standing and has that mean ε, and the sunlight is AM1.5G. The sphere is far smaller than the wavelength, and a value for a range is a mean over photon energy.", "The lowest plasmon is taken as the first energy at which ε₁ rises through zero with an ε₂ under 2, or under 5 if that zero is sharp. The strongest peak of energy loss can lie far higher. Over 8 eV ε₁ often grazes zero, so the plasmon can be many eV wide, and another zero could have counted. Its energy hasn't been tested against measurement."], "values": {"unscreened_plasma_energy_of_free_electrons_eV": 6.52, "least_unscreened_plasma_energy_over_polarisations_eV": 4.86, "polarisation_of_plasmon_and_onset": "across c", "lowest_plasmon_eV": 10.04, "interband_onset_eV": null, "reflectance_percent": {"450 nm": 69, "550 nm": 68, "633 nm": 67, "650 nm": 66}, "permittivity_at_633_nm": {"ε1": -9.7, "ε2": 31}, "interband_ε2": {"0.5 eV": 19, "0.75 eV": 8.7, "1 eV": 15, "1.25 eV": 17, "1.5 eV": 25, "2 eV": 29, "3 eV": 9.8, "5 eV": 4.7}, "plasmonic_quality_−ε1/ε2_at_633_nm": 0.32, "colour_CIELAB": {"L*": 86, "a*": 0, "b*": -1, "C*": 1}, "sunlight_absorbed_by_an_opaque_piece_percent": 31, "daylight_through_a_10_nm_film_percent": 17, "width_of_hyperbolic_range_eV": 0.14, "absorption_of_a_small_sphere_in_water_um2_per_um3": {"400 to 700 nm": 13, "700 to 1350 nm": 4.7}, "mean_interband_ε2_from_800_to_2500_nm": 16}, "structure": {"cell": {"a": 4.647, "c": 8.649}, "sites": [["Pd", "2c", "1/3", "2/3", 0.25], ["Cd", "4f", "1/3", "2/3", 0.5742], ["In", "2b", 0, 0, 0.25]], "relaxed_in": "r²SCAN", "starting_structure": "a calculated one from the Alexandria database"}, "ground_state": {"method": "r²SCAN", "program": "dft", "energy_above_hull_meV_per_atom": 25, "magnetic_order": "none"}, "notes_on_the_results": {"notes": ["The free electrons' plasma energy is 6.52 eV (7.2 across c and 4.9 along c). The plasmon is given for light polarised across c, where the crystal conducts best. With the transitions between bands, the lowest plasmon lies at 10.04 eV, where that polarisation's ε₁ rises through zero and ε₂, with the free electrons' part, is 1.3.", "Up to 8 eV, the mean ε₂ of the transitions between bands has a local peak of 31 at 1.8 eV. For light polarised across c, the ε₂ of the transitions between bands is already over 1 at 0.3 eV, the lowest energy that is looked at, so no onset is given. A clear window, in which it stays under 1 just above the plasmon, is looked for only where the plasmon lies under 5 eV.", "At 633 nm, depending on the polarisation, it reflects 66% across c and 68% along c, a contrast of 2 points.", "Between 0.5 and 5 eV, a small sphere of it in water absorbs with its most prominent peak at 0.98 eV, where its cross-section for each volume is 6.8 μm² per μm³ and ε is −2.4 + 6.2i for the polarisation that absorbs most. By 5 eV that cross-section has risen further, to 108. The sphere's plasmon needs ε₁ near −3.5 and a small ε₂.", "From 1.09 eV to 1.23 eV the crystal is hyperbolic: ε₁ is negative for one polarisation and positive for another, and in both larger in size than ε₂. The loss matters least at 1.16 eV, where ε is −26 + 24i across c and 18 + 7.8i along c. Its lower end is set by the negative ε₁, and just beyond it ε is −28 + 28i across c. Its upper end is set by the negative ε₁, and just beyond it ε is −21 + 21i across c."]}, "run_times": {"this_property": ["r²SCAN single point with independent-particle optics (8 atoms, 500 k-points, 130 bands, k·p interpolation between the k-points): 94 s on 4 vCPUs (Intel Xeon)."]}}